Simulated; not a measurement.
{"formula": "Y12Co6Ga", "space_group": "Im-3", "property": "magnetic ordering temperature, exchange couplings and magnons", "method": {"name": "r²SCAN linear response, with a classical Monte Carlo", "program": "The DFT code and UppASD 6.0.2"}, "notes": ["The spins are turned slightly, with all the electrons free to relax, and the energy is mapped on E = −Σ J e·e over pairs of unit vectors, so a positive J favours parallel spins.", "The Curie–Weiss temperature is much rougher than an ordering temperature, and can have the wrong sign where couplings compete.", "A coupling's neighbours are the number of such pairs that an atom of its first site has, on average.", "The remaining notes are on the crystal's structure and ground state.", "r²SCAN puts the magnetic metals Cr, Fe and Co too low in energy beside many of their compounds, so one that has been made can seem unstable, most of all where that element is among its competing phases.", "r²SCAN can give a metal moments that are too large, or that the real one lacks, and can choose the wrong order."], "caution": "Some of these results are doubtful; see the notes after them.", "values": {"curie_temperature_K": 218, "mean_field_temperature_K": 382, "curie_weiss_temperature_K": 382, "model_keeps_the_order": true, "magnon_bandwidth_meV": 367, "mean_spins_by_hirshfeld_partitioning_μB": {"Co": 0.88}, "chief_couplings": [{"pair": "Co–Co", "distance_Å": 2.17, "neighbours": 1, "J_meV": 56.8}, {"pair": "Co–Co", "distance_Å": 3.91, "neighbours": 4, "J_meV": 2.9}, {"pair": "Co–Co", "distance_Å": 6.02, "neighbours": 4, "J_meV": 3.4}, {"pair": "Co–Co", "distance_Å": 6.22, "neighbours": 8, "J_meV": 1.6}, {"pair": "Co–Co", "distance_Å": 7.35, "neighbours": 4, "J_meV": -1.1}, {"pair": "Co–Co", "distance_Å": 7.73, "neighbours": 8, "J_meV": -0.33}]}, "structure": {"cell": {"a": 9.683}, "sites": [["Y", "24g", 0, 0.1907, 0.2998], ["Co", "12e", 0.1118, 0, 0.5], ["Ga", "2a", 0, 0, 0]], "relaxed_in": "r²SCAN", "starting_structure": "a calculated one from the Alexandria database"}, "ground_state": {"method": "r²SCAN", "program": "dft", "energy_above_hull_meV_per_atom": 29, "magnetic_order": "ferrimagnetic"}, "notes_on_the_results": {"notes": ["In this calculation it is a metal. The moment on Y (0.34 μB) counts as induced, and not as a spin. Induced moments are by Hirshfeld's partitioning. The spins of Co are given the atoms' own moments, by Hirshfeld's partitioning, since the DFT code's figure for the moment that turns with each is much smaller, or of the other sign. The magnons depend on that choice, and are rough.", "All of one atom's couplings add up to: Co +98.8 meV. The model fades them out between 12 and 24 Å, and each sum is of the faded ones, though the chief couplings are given whole.", "In the model this order is stable against every small turn, so no spiral, canting or other order lies lower.", "Moments this small change their size as they turn, which the model leaves out, so the temperatures may be wrong by a factor of two or more.", "The magnons are from linear spin-wave theory without anisotropy, and the stiffness D of ħω = Dq² is 3370 meV Å². That is an exchange stiffness A of 3.3 pJ/m. The stiffness is for the crystal's own net moment, which is 0.21 times the sum of the model's spins. With the two so far apart, neither stiffness is given as a value. The higher magnons would be broadened by the electrons' spin flips. The model holds these small moments at a fixed size, so its magnons may be far off.", "The response is on a k-mesh of 216 points, with a smearing of 0.1 eV.", "A metal's distant couplings converge slowly. In our test on 142 metals of up to 16 atoms, by the force theorem, a k-mesh 1.5 times as fine, with the couplings faded out by 36 Å, changed the mean-field temperature by a median 1%. It changed those stiffnesses and magnon speeds that we would give as values by a median 3%, and one in ten by over 14%, and it reversed the order's stability against small turns in 9 of the metals."]}, "run_times": {"this_property": ["r²SCAN single point (19 atoms, 32 k-points, spin-polarised, light settings): 20 s on 4 vCPUs (Intel Xeon).", "r²SCAN single point with exchange couplings (19 atoms, 6×6×6 k-mesh, spin-polarised): 8.4 min on 16 vCPUs (Intel Xeon).", "UppASD, classical Heisenberg Monte Carlo temperature scan with the model's ground state and spin waves (6 spins and 2,319 couplings per cell, supercells of some thousands of spins): 5.1 min on 2 vCPUs (AMD EPYC).", "Together these used 2.4 vCPU-hours."]}}